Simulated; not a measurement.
{"formula": "LuNiO3", "space_group": "P2_1/c", "property": "Raman spectrum", "method": {"name": "harmonic modes at Γ, from force constants by displacements in r²SCAN+U", "program": "The DFT code, with our own scripts for the modes and their symmetries", "known_error": "In our tests on 11 magnets with a gap, ten of them with a U, half of 62 measured Raman lines were met within 1.2%, and nine in ten within 3.8%."}, "notes": ["Only a few kinds of bond are examined in naming a mode's motion, so it may also stretch others.", "Scattering by magnons is left out.", "The remaining notes are on the crystal's structure and ground state.", "The measured crystal that matches it was made under high pressure, and may be only metastable at normal pressure.", "In our tests on oxides of divalent Mn or Ni, the gap in r²SCAN with a U was mostly too narrow, by up to 1.8 eV.", "r²SCAN+U can choose the wrong magnetic order, or give one to a crystal that really has none."], "values": {"lines_allowed_by_symmetry": 24, "strongest_line_cm-1": null, "strongest_line_percent_of_area": null, "strongest_line_efficiency_1e-9_per_cm_per_sr": null, "total_efficiency_1e-9_per_cm_per_sr": null, "lines": [{"frequency_cm-1": 102, "symmetry": "Bg", "kinetic_energy_and_motion": "Lu 96%"}, {"frequency_cm-1": 107, "symmetry": "Ag", "kinetic_energy_and_motion": "Lu 96%"}, {"frequency_cm-1": 127, "symmetry": "Ag", "kinetic_energy_and_motion": "Lu 98%"}, {"frequency_cm-1": 133, "symmetry": "Bg", "kinetic_energy_and_motion": "Lu 85%"}, {"frequency_cm-1": 136, "symmetry": "Ag", "kinetic_energy_and_motion": "Lu 95%"}, {"frequency_cm-1": 162, "symmetry": "Bg", "kinetic_energy_and_motion": "Lu 98%"}, {"frequency_cm-1": 268, "symmetry": "Bg", "kinetic_energy_and_motion": "O 88%"}, {"frequency_cm-1": 291, "symmetry": "Ag", "kinetic_energy_and_motion": "O 94%"}, {"frequency_cm-1": 301, "symmetry": "Ag", "kinetic_energy_and_motion": "O 98%"}, {"frequency_cm-1": 335, "symmetry": "Bg", "kinetic_energy_and_motion": "O 99%"}, {"frequency_cm-1": 348, "symmetry": "Ag", "kinetic_energy_and_motion": "O 99%"}, {"frequency_cm-1": 352, "symmetry": "Bg", "kinetic_energy_and_motion": "O 98%"}, {"frequency_cm-1": 395, "symmetry": "Ag", "kinetic_energy_and_motion": "O 99%; stretches Ni–O"}, {"frequency_cm-1": 422, "symmetry": "Bg", "kinetic_energy_and_motion": "O 98%"}, {"frequency_cm-1": 447, "symmetry": "Ag", "kinetic_energy_and_motion": "O 98%"}, {"frequency_cm-1": 449, "symmetry": "Bg", "kinetic_energy_and_motion": "O 99%; stretches Ni–O"}, {"frequency_cm-1": 465, "symmetry": "Ag", "kinetic_energy_and_motion": "O 100%; stretches Ni–O"}, {"frequency_cm-1": 480, "symmetry": "Bg", "kinetic_energy_and_motion": "O 100%; stretches Ni–O"}, {"frequency_cm-1": 481, "symmetry": "Ag", "kinetic_energy_and_motion": "O 100%; stretches Ni–O"}, {"frequency_cm-1": 507, "symmetry": "Ag", "kinetic_energy_and_motion": "O 100%"}, {"frequency_cm-1": 524, "symmetry": "Bg", "kinetic_energy_and_motion": "O 99%; stretches Ni–O"}, {"frequency_cm-1": 525, "symmetry": "Bg", "kinetic_energy_and_motion": "O 99%; stretches Ni–O"}, {"frequency_cm-1": 532, "symmetry": "Ag", "kinetic_energy_and_motion": "O 100%"}, {"frequency_cm-1": 557, "symmetry": "Bg", "kinetic_energy_and_motion": "O 100%"}], "optical_modes_by_where_symmetry_allows_them": {"Raman": "12Ag + 12Bg", "infrared": "17Au + 16Bu"}}, "structure": {"cell": {"a": 5.107, "b": 5.483, "c": 8.932, "beta": 124.67}, "sites": [["Lu", "4e", 0.2272, 0.0776, 0.7494], ["Ni", "2a", 0, 0, 0], ["Ni", "2d", 0.5, 0, 0.5], ["O", "4e", 0.143, 0.187, 0.4458], ["O", "4e", 0.2604, 0.7028, 0.4422], ["O", "4e", 0.3696, 0.0373, 0.2567]], "relaxed_in": "r²SCAN+U (U = 2.4 eV on Ni)", "starting_structure": "a measured one from the Crystallography Open Database"}, "ground_state": {"method": "r²SCAN+U", "program": "dft", "energy_above_hull_meV_per_atom": 0, "magnetic_order": "ferromagnetic"}, "notes_on_the_results": {"notes": ["The lines' areas aren't calculated. The DFT code gives a magnet's only in a GGA, and in PBEsol without a U this one has no gap, or almost none.", "A separate calculation of its harmonic spectrum, by frozen waves, found no imaginary mode at its own wavevectors."]}, "run_times": {"this_property": ["r²SCAN+U finite-difference Γ-point phonons with their ground state (20 atoms, 200 k-points, spin-polarised): 50 min on 16 vCPUs (AMD EPYC).", "PBEsol single point (20 atoms, 54 k-points, spin-polarised): 20 s on 4 vCPUs (AMD EPYC).", "Together these used 13 vCPU-hours."]}}